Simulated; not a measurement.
{"formula": "LiNd2Si2", "space_group": "P4/mbm", "property": "optical response and colour of a metal", "method": {"name": "r²SCAN", "program": "our DFT code", "known_error": "In our tests on 21 metals, its reflectance near 633 nm missed the measured one by 4 percentage points in the median, but by 19 to 28 in copper, TiN and AuAl₂, and in an earlier test by 38 in VN."}, "notes": ["The spectrum is that of independent particles, without local fields or spin–orbit coupling. The free electrons' damping isn't calculated, but taken as 0.1 eV. The transitions between bands are smeared by 0.1 eV, and their lifetimes, which would smooth peaks and dips, are left out.", "The 4f electrons of Nd are held in the core, so every transition from or to them is missing.", "The remaining notes are on the crystal's structure and ground state.", "Nd is calculated as trivalent, with its 4f electrons held in the core, so their moment and levels are left out. Its PAW file is pslibrary's, regenerated with an added f projector that was set by agreement with VASP."], "caution": "Some of these results are doubtful; see the notes after them.", "structure": {"cell": {"a": 7.501, "c": 4.251}, "sites": [["Li", "2a", 0, 0, 0], ["Nd", "4h", 0.1805, 0.6805, 0.5], ["Si", "4g", 0.3868, 0.8868, 0]], "relaxed_in": "r²SCAN", "starting_structure": "a calculated one from the Materials Project"}, "values": {"unscreened_plasma_energy_of_free_electrons_eV": null, "reflectance_percent": null, "colour_CIELAB": null}, "ground_state": {"method": "r²SCAN", "program": "our DFT code", "energy_above_hull_meV_per_atom": 40, "magnetic_order_without_4f_moments": "ferromagnetic", "kind_of_order_is_decided_in_this_method": false}, "notes_on_the_results": {"notes": ["Our DFT code's run for the spectrum lost most of the crystal's weak moments, so these figures aren't those of its magnetic state. They aren't given as values.", "The free electrons' plasma energy is 2.63 eV (3.0 across c and 1.6 along c). The plasmon is given for light polarised across c, where the crystal conducts best. That polarisation's ε₁ first rises through zero at 1.04 eV, but with an ε₂ of 17 that is too damped to count as a plasmon. The lowest zero that is sharp, or has little loss, is the plasmon at 13.73 eV.", "The transitions between bands give a mean ε₂ of 39 at 0.5 eV, 16 at 1 eV, 14 at 2 eV, 10 at 3 eV and 8.7 at 5 eV. Up to 8 eV, it has a local peak of 15 at 1.9 eV. For light polarised across c, their ε₂ is already over 1 at 0.3 eV, the lowest energy that is looked at, so no onset is given. A clear window, in which it stays under 1 just above the plasmon, is looked for only where the plasmon lies under 5 eV.", "At 633 nm (1.96 eV) the mean ε is 5.4 + 15i, which carries no surface plasmon at this wavelength, so that the quality −ε₁/ε₂ counts as 0, and a flat surface reflects 44%, as a mean over polarisations. By axis it reflects 46% across c and 40% along c, a contrast of 6 points.", "It reflects 42% at 450 nm, 43% at 550 nm and 44% at 650 nm, with a dip to 39% at 404 nm. In daylight that is a lightness L* of 72, with a* = −2 (red is positive and green negative) and b* = 1 (yellow is positive and blue negative), for a chroma of 3.", "An opaque piece absorbs 55% of sunlight (AM1.5G), and a free film 10 nm thick, with its ε averaged over directions, would pass 31% of daylight.", "A sphere of it in water, far smaller than the wavelength, has a cross-section for absorption, in μm² for each μm³, of 16 from 400 to 700 nm and 7.5 from 700 to 1350 nm, as means over photon energy. Between 0.5 and 5 eV its most prominent peak is at 1.24 eV, where it is 8.7 and ε is 2.6 + 10i for the polarisation that absorbs most. By 5 eV it has risen further, to 53. The sphere's plasmon needs ε₁ near −3.5 and a small ε₂.", "From 800 to 2500 nm the transitions between bands give a mean ε₂ of 18. Within that range their ε₂ is 39 at 0.5 eV, 23 at 0.75 eV, 16 at 1 eV, 12 at 1.25 eV and 11 at 1.5 eV.", "From 3.77 eV to 4.32 eV, ε₁ is negative for one polarisation and positive for another, and that is the widest of several such stretches. But to count as hyperbolic it has to be larger in size than ε₂ in both, and no such range is 0.05 eV wide. Within that stretch it comes nearest at 4.09 eV, where ε is −1.0 + 7.8i across c and 1.3 + 10i along c.", "The remaining notes are on the crystal's structure and ground state.", "The magnetic order is undecided, since no order with opposed spins was tried. DFT often gives a metal weak moments, outside its 4f shells, that the real one lacks, so this one's may not be real."]}, "run_times": {"this_property": ["Our DFT code, r²SCAN single point with independent-particle optics (10 atoms, 384 k-points, 87 empty bands, spin-polarised): 8.4 min on 16 vCPUs (AMD EPYC)."]}}